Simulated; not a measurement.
{"formula": "CuAl3As2Se2", "space_group": "P-4m2", "property": "Pockels effect", "method": {"name": "r²SCAN perturbation theory for χ⁽²⁾, the Raman tensors, the Born charges and the vibrations at Γ, in a clamped cell at 0 K and at low optical frequency", "program": "The DFT code for χ⁽²⁾, the Raman tensors and the refractive indices for the vibrations, the Born charges and the clamped permittivity for the crystal's structure, with our own scripts for combining those by Veithen, Gonze and Ghosez's formula", "known_error": "In our tests on three crystals whose gaps in r²SCAN are under 1.5 eV, CdSe's r was 0.9 times the measured one, GaAs's 1.4 times, and CuCl's had the wrong sign."}, "notes": ["r is in Voigt's notation, with x, y and z along a, b and c. Symmetry gives the entries that aren't listed, and all change sign in the inverted crystal.", "Each largest value is over all polarisations of the light and directions of the field. The field's sense, which isn't given, is the one that makes r positive, and its parts' signs follow that.", "A field E changes the refractive index n by −n³rE/2.", "Copper's filled 3d levels lie too high in r²SCAN, which often makes the gap far too narrow, so the electrons' response may be several times too large.", "The remaining notes are on the crystal's structure and ground state.", "r²SCAN puts Cu's and Ag's filled d levels too high, so such a compound's gap is typically 0.6 to 1.1 eV too narrow, and can close."], "values": {"largest_r_pm_per_V": 0.62, "largest_n3r_pm_per_V": 13.1, "largest_n3r_over_the_permittivity_along_the_field_pm_per_V": 1.35, "of_the_largest_r": {"light_polarised": "at θ = 47° from z and φ = 0° from x", "field": "at θ = 74° from z and φ = 0° from x", "electrons_part_pm_per_V": 0.71, "ions_part_pm_per_V": -0.09, "clamped_permittivity_along_the_field": 9.68, "vibrations_that_give_most": [{"frequency_cm-1": 184, "part_pm_per_V": 0.32, "kinetic_energy": "57% on Se and 41% on Cu"}, {"frequency_cm-1": 354, "part_pm_per_V": -0.21, "kinetic_energy": "73% on Al and 27% on As"}, {"frequency_cm-1": 311, "part_pm_per_V": -0.1, "kinetic_energy": "74% on Al and 26% on Se"}]}, "r_pm_per_V": {"r51": -0.6, "r13": -0.32}, "electrons_parts_pm_per_V": {"r51": -0.63, "r13": -0.65}, "ions_parts_pm_per_V": {"r51": 0.04, "r13": 0.33}, "refractive_indices_for_light_polarised": {"across c": 2.749, "along c": 2.783}}, "structure": {"cell": {"a": 3.972, "c": 11.271}, "sites": [["Cu", "1a", 0, 0, 0], ["Al", "1d", 0, 0, 0.5], ["Al", "2f", 0.5, 0.5, 0.2469], ["As", "2g", 0, 0.5, 0.3728], ["Se", "2g", 0, 0.5, 0.8779]], "relaxed_in": "r²SCAN", "starting_structure": "a calculated one, made by putting other elements into a structure from the Materials Project or the Crystallography Open Database and relaxing it with the learned potential PET-OMat"}, "ground_state": {"method": "r²SCAN", "program": "dft", "energy_above_hull_meV_per_atom": 10, "magnetic_order": "none"}, "notes_on_the_results": {"notes": ["The electrons' response keeps r²SCAN's own gap, which is about 1.4 eV on its k-mesh, though a mesh can miss the band edges. The cell is clamped, as above its acoustic resonances, so the part that a piezoelectric strain adds is left out.", "The product n³r is largest for about the same light and field as r.", "The ratio of n³r to the clamped permittivity along the field is largest for about the same light and field as r.", "The structure was relaxed with older ones. The vibrations and the Born charges have the older ones too."]}, "run_times": {"this_property": ["r²SCAN DFPT Γ-point phonons, permittivity and Born charges with their ground state (8 atoms, 128 k-points, 128-point k-mesh for the density and further k-points of its own for the field's response): 41 s on 16 vCPUs (AMD EPYC).", "r²SCAN DFPT Raman tensors and χ⁽²⁾ with their ground state (8 atoms, 72 k-points, further k-points of its own for the field's response): 4.7 min on 16 vCPUs (Intel Xeon).", "Together these used 86 vCPU-minutes."]}}